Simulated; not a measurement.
{"formula": "SrLaAuSeS2", "space_group": "Cmcm", "property": "electric field gradients and quadrupole couplings", "method": {"name": "r²SCAN+rVV10", "program": "dft", "known_error": "These runs use's own PAW data, which differ from the ground state's."}, "notes": ["The gradients are for atoms at rest. Vzz is the tensor's principal value of largest size. A coupling is the size of eQVzz/h, for the isotope's tabulated quadrupole moment Q (Stone, IAEA, INDC(NDS)-0833, 2021).", "Spin–orbit coupling is left out, which can move the gradients at and beside Au. In our tests it moved some heavy elements' by next to nothing, and Bi's in Bi₂Se₃ by over half.", "The remaining notes are on the crystal's structure and ground state.", "The gap in r²SCAN+rVV10 is typically 20 to 30% too narrow, by our tests."], "caution": "Some of these results are doubtful; see the notes after them.", "values": {"sites": {"Sr": {"Vzz_1e21_V_per_m2": -2.99, "asymmetry": 0.46, "isotope": "87Sr", "quadrupole_coupling_size_MHz": 22.0, "highest_NQR_line_MHz": 3.6}, "La": {"Vzz_1e21_V_per_m2": 3.8, "asymmetry": 0.53, "isotope": "139La", "quadrupole_coupling_size_MHz": 18.9, "highest_NQR_line_MHz": 3.94}, "Au": {"Vzz_1e21_V_per_m2": 13.5, "asymmetry": 0.87, "Vzz_axis": "along a", "isotope": "197Au", "quadrupole_coupling_size_MHz": 178, "highest_NQR_line_MHz": 99.6}, "Se": {"Vzz_1e21_V_per_m2": -15.8, "asymmetry": 0.44}, "S": {"Vzz_1e21_V_per_m2": 9.94, "asymmetry": 0.03, "isotope": "33S", "quadrupole_coupling_size_MHz": 16.7, "highest_NQR_line_MHz": 8.34}}}, "structure": {"cell": {"a": 4.129, "b": 13.545, "c": 10.956}, "sites": [["Sr", "4c", 0, 0.2349, 0.25], ["La", "4a", 0, 0, 0], ["Au", "4c", 0, 0.5293, 0.25], ["Se", "4c", 0, 0.9037, 0.25], ["S", "8f", 0, 0.3589, 0.57]], "relaxed_in": "r²SCAN+rVV10", "starting_structure": "a calculated one from the Open Quantum Materials Database"}, "ground_state": {"method": "r²SCAN+rVV10", "program": "dft", "energy_above_hull_meV_per_atom": 104, "magnetic_order": "none"}, "notes_on_the_results": {"notes": ["By Löwdin's projections in the DFT code, Au's d orbitals hold 9.69 electrons, and dxy + dx²−y² − (dxz + dyz)/2 − dz² is −0.02, with z along the axis of Vzz. These counts move charge from anions to cations, so they compare only between sites with like neighbours, and to about 0.03 electron. A positive imbalance makes Vzz more positive, but uneven p orbitals, which aren't counted, often outweigh it.", "The gradient at Au is less sure than the known error says. Those of linear gold(I) were 11 to 38% too small, and those of square-planar gold(III) up to 1.9 mm/s off, most of all where the measured one is near zero.", "Where the asymmetry is near 1, Vzz's sign and axis say little."]}, "run_times": {"this_property": ["r²SCAN+rVV10 single point with electric field gradients (12 atoms, 144 k-points): 18 s on 4 vCPUs (Intel Xeon).", "r²SCAN+rVV10 single point (12 atoms, 144 k-points): 34 s on 4 vCPUs (AMD EPYC).", "Together these used 3.5 vCPU-minutes."]}}